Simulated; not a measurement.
{"material": "amorphous Si₄₆N₄₀H₁₄ at 2.864 g/cm³", "nominal_atomic_percent": {"H": 14.0, "N": 40.0, "Si": 46.0}, "how_its_cells_were_made": "Learned potentials (NEPs) cooled 6 melts of about 110 atoms (starting temperature 3900 to 4000 K) at 8.5 to 35 K/ps, at the stated density. Of several coolings of each, the amorphous one of lowest energy was annealed by the learned potential PET-MAD. The amorphous ones were 6 from NEP89. VASP, in r²SCAN+rVV10 without spin, then relaxed each glass's atoms at 0 K. Springs hindered gas molecules from forming while it was hot. The density is an input. So fast a quench leaves far more dangling bonds than a real film has, and the composition may really crystallise or unmix.", "cell": "Number 3 of 6. One cell's values scatter about the glass's.", "atoms_in_the_cell": {"H": 16, "N": 44, "Si": 51}, "structure": {"method": "A learned potential's quench, last relaxed in r²SCAN+rVV10 by our DFT code.", "cubic_cell_side_angstrom": 10.618, "positions_angstrom": {"H": [[8.27, 0.55, 3.83], [5.06, 3.52, 5.46], [6.67, 1.7, 3.73], [8.97, 3.05, 0.37], [6.09, 5.11, 0.81], [5.3, 6.78, 10.05], [3.31, 2.16, 10.01], [7.11, 9.54, 8.49], [3.11, 0.13, 8.23], [9.86, 0.57, 5.07], [2.15, 0.63, 2.08], [2.28, 0.07, 10.16], [6.04, 1.56, 5.33], [3.48, 2.14, 3.61], [8.2, 1.97, 5.07], [2.57, 2.93, 1.4]], "N": [[8.6, 9.5, 1.38], [2.15, 8.55, 0.93], [0.26, 8.89, 5.22], [5.06, 8.33, 4.88], [1.68, 2.46, 8.07], [1.79, 0.74, 4.72], [4.46, 10.51, 3.12], [0.56, 0.09, 7.41], [4.55, 4.24, 2.95], [0.06, 7.53, 2.52], [7.03, 1.52, 7.68], [7.47, 3.83, 9.24], [8.82, 2.08, 2.37], [10.59, 2.54, 5.89], [9.62, 2.14, 8.57], [10.43, 4.67, 1.64], [9.11, 6.51, 5.8], [2.27, 5.92, 1.9], [8.07, 9.75, 6.13], [8.57, 8.58, 4.02], [9.69, 8.1, 7.5], [4.34, 9.07, 9.84], [1.87, 4.31, 10.06], [0.75, 1.83, 0.13], [8.3, 3.95, 6.67], [9.33, 10.22, 9.46], [6.71, 5.3, 4.64], [2.83, 8.9, 6.47], [5.37, 10.2, 6.83], [2.75, 6.79, 9.35], [0.41, 5.56, 8.14], [1.21, 8.87, 8.91], [4.26, 2.04, 7.24], [0.34, 6.54, 0.04], [3.9, 5.84, 4.97], [3.11, 4.76, 7.49], [10.47, 10.34, 2.78], [4.68, 6.97, 2.46], [2.39, 3.51, 5.47], [5.04, 7.49, 7.62], [2.52, 7.99, 3.82], [1.38, 6.48, 5.9], [9.22, 4.19, 4.03], [0.79, 2.63, 3.11]], "Si": [[10.35, 9.51, 8.33], [1.92, 2.61, 9.75], [7.02, 10.43, 7.31], [4.85, 4.45, 0.16], [1.28, 2.42, 4.75], [5.51, 2.06, 8.48], [9.58, 8.85, 2.68], [2.07, 9.86, 7.72], [2.93, 3.08, 7.08], [5.69, 9.41, 3.68], [9.06, 3.11, 5.38], [0.24, 1.79, 7.44], [6.4, 1.1, 0.04], [4.59, 8.72, 6.48], [5.09, 4.65, 4.53], [5.87, 4.37, 8.76], [7.65, 6.08, 1.44], [9.89, 6.36, 1.59], [8.13, 2.83, 8.01], [9.76, 1.21, 10.13], [7.71, 5.52, 6.07], [0.32, 10.46, 4.45], [3.19, 9.84, 0.31], [1.26, 5.11, 0.81], [4.59, 0.63, 1.51], [7.65, 4.66, 3.34], [8.19, 9.2, 10.31], [10.52, 6.5, 6.81], [4.32, 7.49, 9.19], [4.85, 1.01, 6.0], [7.68, 10.0, 4.46], [9.95, 3.39, 2.71], [6.06, 7.91, 1.91], [1.57, 7.77, 10.13], [1.79, 7.59, 2.33], [7.12, 2.52, 2.59], [9.18, 8.37, 5.67], [2.08, 5.36, 8.69], [6.43, 6.43, 7.75], [8.42, 7.39, 8.73], [1.74, 8.09, 5.35], [4.07, 7.27, 4.04], [8.5, 4.36, 10.49], [2.59, 5.23, 5.86], [3.95, 5.51, 1.91], [9.89, 5.77, 9.42], [3.47, 0.79, 4.23], [9.3, 0.54, 1.68], [5.0, 2.9, 1.83], [1.54, 1.91, 1.71], [5.89, 9.38, 0.05]]}}, "density": {"method": "It's an input.", "g_per_cm3": 2.86}, "pressure": {"method": "The static pressure at that density, in r²SCAN+rVV10 by our DFT code.", "known_error": "It was within 1.5 GPa of VASP's in 19 films. It depends on the quench, and isn't a prediction of a deposited film's stress.", "gpa": 5.1}, "thermal_conductivity": {"method": "Calculated by the harmonic theory of Allen and Feldman, in r²SCAN+rVV10 without spin, by our plane-wave PAW DFT code. That relaxed the cell's atoms again at its volume, to 0.003 eV/Å, and found its force constants by perturbation theory, at 500 eV and the k-point (¼, ¼, ¼). They were interpolated to 4×4×4 wavevectors, with the long-ranged forces of the Born charges. A mode's diffusivity sums its couplings to the others by the heat flux, and we gave that sum's delta function a Gaussian's standard deviation of 1.7 meV, which is four spacings of the lower half of the modes. The modes have Bose–Einstein statistics, and the structure is frozen at every temperature. Anharmonicity, the long free paths of sound waves, any electrons' heat and a film's interfaces are left out.", "known_error": "It failed its check, and can read far too low. For 17 films of silicon nitride, silicon and carbon at room temperature, it gave a median 0.7 of the measured value, and 0.4 to 1.0 for eight in ten. It told them apart no better than one constant does. Hydrogenated silicon came out at a third of the measured value, and a bulk diamond-like carbon at under a tenth. Three carbon films read 0.8 to 1.5 at room temperature, and 0.4 to 0.9 at 100 K.", "cautions": ["Some of these results are doubtful; see the notes after them."], "at_300_k_w_per_m_k": 1.12, "along_x_y_and_z_at_300_k_w_per_m_k": [1.05, 1.1, 1.2], "by_temperature_w_per_m_k": {"100 K": 0.455, "150 K": 0.702, "200 K": 0.883, "250 K": 1.02, "300 K": 1.12, "400 K": 1.25, "500 K": 1.33, "600 K": 1.38}, "notes_on_the_results": {"cautions": ["In this cell, halving or doubling the Gaussian changes the value at 100 K by 19%."]}}, "dielectric_response": {"method": "Perturbation theory in r²SCAN+rVV10 by our DFT code, on a shifted 2×2×2 mesh, with the ions' part from the harmonic modes at Γ. One soft mode can dominate that part in a cell.", "known_error": "These weren't checked against measurements, and defect levels in a quenched cell's gap can inflate them. In 16 cells the electronic constant was a median 7% above that of a method in VASP, and the static one 11%.", "electronic_dielectric_constant": 6.27, "static_dielectric_constant": 10.2, "mean_born_charges_e": {"H": -0.53, "N": -2.8, "Si": 2.58}}, "run_times": ["r²SCAN+rVV10 relaxation, perturbation theory with a field and Allen–Feldman sums in our DFT code (111 atoms): 731 s on 16 vCPUs (AMD EPYC)."]}